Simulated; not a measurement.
{"formula": "Pb8O5(AsO4)2", "space_group": "C2/m", "property": "Bader charges", "method": {"name": "r²SCAN, with Bader's analysis of the density", "program": "our DFT code", "known_error": "In our tests on over 100 crystals, our DFT code's and VASP's mean charges of an element differed by 0.01 e in the median, and by about 0.3 e at most, in perchlorates, where our DFT code's match a calculation with all the electrons."}, "notes": ["Sites are numbered by element in the order of the structure's list, and are given only where an element's atoms differ by 0.05 e or more.", "A Bader charge is not an oxidation state: in a salt it's usually smaller, and in an alloy it also counts how the atoms share the space.", "Our own script averages the atoms' charges, and gives any maximum of the density on a bond between two like atoms of a non-metal or metalloid to those atoms.", "The values leave out spin–orbit coupling.", "The remaining notes are on the crystal's structure and ground state.", "The gap in r²SCAN is typically 20 to 30% too narrow, by our tests.", "With spin–orbit coupling a gap in r²SCAN is usually too narrow, so it needn't be nearer the real one than the gap without."], "caution": "The crystal's structure or ground state is in some doubt; see the notes after the results.", "structure": {"cell": {"a": 10.846, "b": 10.513, "c": 14.744, "beta": 98.08}, "sites": [["Pb", "4i", 0.0679, 0, 0.217], ["Pb", "4i", 0.1729, 0, 0.6168], ["Pb", "4i", 0.2386, 0, 0.9831], ["Pb", "4i", 0.4271, 0, 0.8009], ["Pb", "8j", 0.0856, 0.2536, 0.4027], ["Pb", "8j", 0.1905, 0.233, 0.7957], ["As", "4g", 0, 0.2469, 0], ["As", "4i", 0.3432, 0, 0.4048], ["O", "4i", 0.1878, 0, 0.367], ["O", "4i", 0.2286, 0, 0.8337], ["O", "4i", 0.3621, 0, 0.5205], ["O", "8j", 0.0318, 0.1409, 0.7093], ["O", "8j", 0.0747, 0.1532, 0.931], ["O", "8j", 0.0974, 0.3674, 0.6388], ["O", "8j", 0.1046, 0.338, 0.067], ["O", "8j", 0.1869, 0.3586, 0.3052]], "relaxed_in": "r²SCAN", "starting_structure": "a measured one from the Crystallography Open Database"}, "values": {"mean_charges_e": {"Pb": 1.33, "As": 2.78, "O": -1.25}, "charges_of_unlike_sites_e": {"O1": -1.28, "O2": -1.2, "O3": -1.26, "O4": -1.22, "O5": -1.26, "O6": -1.26, "O7": -1.27, "O8": -1.22}, "mean_basin_volumes_Å3": {"Pb": 25.7, "As": 8.0, "O": 14.9}}, "ground_state": {"method": "r²SCAN", "program": "our DFT code", "energy_above_hull_meV_per_atom": 0, "magnetic_order": "none"}, "notes_on_the_results": {"notes": ["The remaining notes are on the crystal's structure and ground state.", "The ground state's band edges weren't searched for again with spin–orbit coupling, so its gap with that may be too wide."]}, "run_times": {"this_property": ["Our DFT code, r²SCAN single point with Bader charges (46 atoms, 48 k-points): 44 s on 16 vCPUs (AMD EPYC)."]}}